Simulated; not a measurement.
{"formula": "MgCoNiGa", "space_group": "F-43m", "property": "orbital make-up of the electronic states", "method": {"name": "r²SCAN, with Löwdin's projections of the states", "program": "our DFT code", "known_error": "In our tests on 61 crystals, our DFT code and VASP agreed within 0.05 eV on a centre and 1 point on a share nine times in ten, but another choice of orbitals often changes a share by 10 to 60% of itself, and typically moves a centre by 0.1 eV, or by 0.3 for an early metal's d and 0.7 for a metal's p."}, "notes": ["Our DFT code projects the states on free atoms' orbitals, made orthogonal by Löwdin's method, and our own script averages over energy, so counts and shares are approximate.", "A shell's centre is the mean energy of the middle 80% of its filled states, over all its element's atoms, and its marks are the means around their 10% and 90% points. Its count includes its share of the bonds, so a formally empty shell has one too.", "Energies are from the Fermi level, and states are counted down to −12 eV, or −17 for Ga 4s and Ga 4p. A shell may have gaps between its marks, so its centre is a mean and needn't be a level. Weight in a distant band can pull a mark far out, and the centre too.", "Densities of states are of both spins, and are converged to about 5%, except beside narrow peaks and in dips. Those at the Fermi level are averaged over about 0.1 eV, so beside a steep edge they take in its tail.", "The rest of the states lies in shells that aren't named, such as most elements' outer s, or in no orbital, as between the atoms. Most metals' empty p shells aren't projected on, so their neighbours' counts and shares take in part of that weight.", "The remaining notes are on the crystal's structure and ground state.", "r²SCAN puts the magnetic metals Cr, Fe and Co too low in energy beside many of their compounds, so one that has been made can seem unstable, most of all where that element is among its competing phases.", "r²SCAN can give a metal moments that are too large, or that the real one lacks, and can choose the wrong order."], "structure": {"cell": {"a": 5.863}, "sites": [["Mg", "4a", 0, 0, 0], ["Co", "4c", 0.25, 0.25, 0.25], ["Ni", "4d", 0.75, 0.75, 0.75], ["Ga", "4b", 0.5, 0.5, 0.5]], "relaxed_in": "r²SCAN", "starting_structure": "a calculated one from the Open Quantum Materials Database"}, "values": {"filled_shells": {"Co 3d": {"electrons_per_atom": 8.0, "centre_eV": -1.75, "lower_mark_eV": -3.3, "upper_mark_eV": -0.6}, "Ni 3d": {"electrons_per_atom": 9.0, "centre_eV": -1.82, "lower_mark_eV": -3.1, "upper_mark_eV": -0.9}, "Ga 4s": {"electrons_per_atom": 1.4, "centre_eV": -7.25, "lower_mark_eV": -9.1, "upper_mark_eV": -3.6}, "Ga 4p": {"electrons_per_atom": 3.0, "centre_eV": -3.46, "lower_mark_eV": -6.0, "upper_mark_eV": -0.9}}, "states_at_the_fermi_level_per_eV_per_atom": 0.29, "mean_states_per_eV_per_atom_in_ranges_from_the_fermi_level": {"−1.5 to 0 eV": 1.25, "−0.3 to 0 eV": 0.35, "0 to 0.3 eV": 0.27, "0 to 1.5 eV": 0.39}, "shares_at_the_fermi_level_percent": {"Co 3d": 35, "Ni 3d": 25, "Ga 4p": 22, "Ga 4s": 2, "the rest": 16}, "states_at_the_fermi_level_per_eV_per_atom_of_its_element": {"Co 3d": 0.4, "Ni 3d": 0.29, "Ga 4s": 0.028, "Ga 4p": 0.26}}, "ground_state": {"method": "r²SCAN", "program": "our DFT code", "energy_above_hull_meV_per_atom": 94, "magnetic_order": "antiferromagnetic"}, "notes_on_the_results": {"notes": ["Within 1.5 eV of the Fermi level the density of states, per eV and atom and averaged over about 0.1 eV, is highest (3.19) at the lower end of that range. Within 1.5 eV of the Fermi level it is lowest (0.24) at +0.45 eV."]}, "run_times": {"this_property": ["Our DFT code, r²SCAN single point with density of states (8 atoms, 486 k-points, 2,816-point k-mesh for the density of states, spin-polarised): 72 s on 16 vCPUs (AMD EPYC)."]}}